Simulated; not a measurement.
{"formula": "PdCu2Ga8", "space_group": "C2/m", "property": "orbital make-up of the electronic states", "method": {"name": "r²SCAN, with Löwdin's projections of the states", "program": "our DFT code", "known_error": "In our tests on 61 crystals, our DFT code and VASP agreed within 0.05 eV on a centre and 1 point on a share nine times in ten, but another choice of orbitals often changes a share by 10 to 60% of itself, and typically moves a centre by 0.1 eV, or by 0.3 for an early metal's d and 0.7 for a metal's p."}, "notes": ["Our DFT code projects the states on free atoms' orbitals, made orthogonal by Löwdin's method, and our own script averages over energy, so counts and shares are approximate.", "A shell's centre is the mean energy of the middle 80% of its filled states, over all its element's atoms, and its marks are the means around their 10% and 90% points. Its count includes its share of the bonds, so a formally empty shell has one too.", "Energies are from the Fermi level, and states are counted down to −12 eV, or −17 for Ga 4s and Ga 4p. A shell may have gaps between its marks, so its centre is a mean and needn't be a level. Weight in a distant band can pull a mark far out, and the centre too.", "Densities of states are of both spins, and are converged to about 5%, except beside narrow peaks and in dips. Those at the Fermi level are averaged over about 0.1 eV, so beside a steep edge they take in its tail.", "The rest of the states lies in shells that aren't named, such as most elements' outer s, or in no orbital, as between the atoms. Most metals' empty p shells aren't projected on, so their neighbours' counts and shares take in part of that weight."], "values": {"filled_shells": {"Pd 4d": {"electrons_per_atom": 9.2, "centre_eV": -4.03, "lower_mark_eV": -5.7, "upper_mark_eV": -2.5}, "Cu 3d": {"electrons_per_atom": 9.7, "centre_eV": -3.83, "lower_mark_eV": -4.8, "upper_mark_eV": -2.9}, "Ga 4s": {"electrons_per_atom": 1.2, "centre_eV": -6.11, "lower_mark_eV": -10.1, "upper_mark_eV": -1.3}, "Ga 4p": {"electrons_per_atom": 2.0, "centre_eV": -4.18, "lower_mark_eV": -9.0, "upper_mark_eV": -0.8}}, "states_at_the_fermi_level_per_eV_per_atom": 0.33, "mean_states_per_eV_per_atom_in_ranges_from_the_fermi_level": {"−1.5 to 0 eV": 0.32, "−0.3 to 0 eV": 0.32, "0 to 0.3 eV": 0.32, "0 to 1.5 eV": 0.33}, "shares_at_the_fermi_level_percent": {"Ga 4p": 58, "Ga 4s": 24, "Cu 3d": 6, "Pd 4d": 5, "the rest": 7}, "states_at_the_fermi_level_per_eV_per_atom_of_its_element": {"Pd 4d": 0.2, "Cu 3d": 0.11, "Ga 4s": 0.11, "Ga 4p": 0.26}}, "structure": {"cell": {"a": 17.792, "b": 3.873, "c": 5.337, "beta": 104.36}, "sites": [["Pd", "2a", 0, 0, 0], ["Cu", "4i", 0.323, 0, 0.3055], ["Ga", "4i", 0.1055, 0, 0.4218], ["Ga", "4i", 0.1468, 0, 0.9629], ["Ga", "4i", 0.2779, 0, 0.7196], ["Ga", "4i", 0.4648, 0, 0.262]], "relaxed_in": "r²SCAN", "starting_structure": "a calculated one from the Alexandria database"}, "ground_state": {"method": "r²SCAN", "program": "our DFT code", "energy_above_hull_meV_per_atom": 98, "magnetic_order": "none"}, "notes_on_the_results": {"notes": ["Within 1.5 eV of the Fermi level the density of states, per eV and atom and averaged over about 0.1 eV, is highest (0.37) at +1.20 eV. Within 1.5 eV of the Fermi level it is lowest (0.28) at −0.40 eV."]}, "run_times": {"this_property": ["Our DFT code, r²SCAN single point with density of states (11 atoms, 567 k-points, 3,757-point k-mesh for the density of states): 2.9 min on 16 vCPUs (Intel Xeon)."]}}